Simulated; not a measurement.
{"title": "A matched pair for the selective deposition of C-doped Si: SiH₃Me, with no inhibitor, on bare Si and on Si₃N₄", "precursor": "SiH₃Me [methylsilane]", "series": ["Selective deposition: each precursor, with no inhibitor, on two surfaces. The first is bare Si(100), with buckled dimers (p(2×2)), and the second is amorphous Si₃N₄ with 4.3 NH₂ and 4.3 NH per nm²", "Selective deposition: SiH₃Me [methylsilane], with no inhibitor, on two surfaces. The first is bare Si(100), with buckled dimers (p(2×2)), and the second is each member in turn"], "method": "Plane-wave PAW DFT, on periodic slabs. Learned potentials quenched any glass and proposed the poses and paths, and r²SCAN+rVV10 refined the lowest, so it gives the structures, bond lengths and charges. The other functionals' energies are single points on those structures, with hybrids only where the slab has a gap. A lower pose or path may exist, and only a few sorts of first reaction were searched.", "known_errors": "Such calculations failed our test of whether they predict a measured selectivity. A kinetic rule, which we fixed beforehand, turned their energies into a call of growth on one surface, on the other, or with no selectivity. It was right for 22 of 50 published cases (44%), where always saying “no selectivity” is right for 25. Of the 25 selective cases it got 6 and had 3 backwards, and it called 9 of the other 25 selective. Where all the functionals agreed it was right for 19 of 38. On 24 further cases it got 11, as does that same guess. This tests the slabs, the energies and that rule together, and says nothing of any one energy's accuracy. The simpler comparisons of rates that are given here weren't tested themselves, and neither they nor the methods' agreement should be read as a forecast of whether or where a film grows. Each surface is one small, ideal patch, which is taken to stay as it is. A rate is that of the most reactive site that was found, however scarce, so a face with few such sites can seem as reactive as one with many. Steps, grain boundaries, dirt, later reactions, the precursor's decomposition in the gas and the growth of nuclei are left out, so a ratio of first steps' rates isn't a film's selectivity. This method's transition states missed our check against measurements: r²SCAN+rVV10 put 18 of 19, mostly of small molecules on silicon and metals, lower against the gas than experiments do, and was off by 0.38 eV on average (76% of their mean size, or 3.7 decades in a rate at 250 °C), and rev-vdW-DF2 by 0.30 eV (59%). A second check judged r²SCAN+rVV10's mean errors by pass marks that we fixed beforehand. Its measurements are mostly of small molecules, and its desorptions mostly of weakly bound ones, near 200 K. The 55 free-energy barriers to desorption from metals were 22% off, mostly too high, which passes, but is no better than guessing one value for all (rev-vdW-DF2 was 30% off, mostly too low, and misses). Without Au and Ag r²SCAN+rVV10's error is 32%, which would miss. The 31 on bare oxides and graphite were 18% off, which passes (rev-vdW-DF2 was 29% off, and misses). The 20 prefactors of desorption were 1.5 decades off, mostly too high, which only just passes, but is no better than guessing one value for all. The 16 free-energy barriers to a first reaction on metals were 26% off, mostly too low, which misses (rev-vdW-DF2 was 26% off, mostly too low, and misses). The 14 free-energy barriers to a layer's decomposition on metals were 51% off, mostly too high, which misses, and is no better than guessing one value for all (rev-vdW-DF2 was 50% off, and misses). The worst was four times too high, in a perfect layer that left its fragments no free site, and 3 more layers gave no value. The 10 chances that a precursor reacts at a collision were 4.2 decades off, too high in 8, which misses, and is no better than guessing one value for all (rev-vdW-DF2 was 4.0 decades off, too high in 8, and misses). About half of those references are our estimates from the dose that saturates a face, whereas the calculation is for its best site. The 12 chances that H₂ or CH₄ reacts at a collision with a metal were 1.6 decades off, too high in 12, which passes (rev-vdW-DF2 was 1.0 decades off, too high in 10, and passes). The 43 full layers' densities were 27% off, which misses. On metals the outcome was right for 42 of 43 molecules that react on heating, and 18 of 27 that leave whole, which misses. Another 5 of its slowest cases hadn't ended. No rate was checked for a precursor of Mo, Ru or Hf, on a native oxide, or for any precursor on a layer. The Si₃N₄ slab isn't in its lowest form. The values here count from the slab as it was prepared, unless they say otherwise.", "definitions": "Energies are electronic ones, in eV, with no zero-point term. A binding energy, a top and a reaction energy count from the surface and the molecule apart, and are negative where they lie lower. A reaction's top is its highest saddle, or what stands in for one, and its products may lie higher still. Its barrier is that top above the whole molecule's bound state, as it's given. No barrier was searched between that state and the gas or a path's start, so the desorption barrier is taken as the binding's size. A reaction's values are those of the site where its path was followed, and its product may lie lower at another. A table of the fastest reaction's rates takes each method's own fastest at each temperature. A star marks what is bound to the surface, and ·H a molecule or ligand that has taken up a hydrogen.", "rates": {"about": "Rates are by transition-state theory, from each named method's energies on r²SCAN+rVV10's structures, with a value for each temperature. The spread is the range of the methods' logarithms. rev-vdW-DF2 and optB88-vdW are close kin, so their agreement shows little. Gases are ideal, with their translation, rigid rotation, symmetry number and spin. Calculated vibrations are r²SCAN+rVV10's harmonic ones, of the whole molecule and of the surface's light atoms that it engages. A small imaginary one counts as real, and any under 50 cm⁻¹ is raised to that. Every site is taken to cover 0.2 nm², to match the calculated one, to ignore its neighbours and to trap each molecule that strikes it while it's empty. Desorption follows from that by detailed balance. “At once” marks a constant over kT/h, about 10¹³ s⁻¹, where this theory fails and no spread is given. A reaction's rate is how fast an unreacted site is converted for good, if that were its only reaction. A product can fall back until its by-product leaves, or until a further step uses it up, which is assumed to take a second. Only the time that a site spends unreacted is counted, so a rate can exceed that step's. The rate includes the wait for a molecule, so it can't exceed the collisions, and methods that all reach that limit may still differ on the barrier. Tunnelling, other conformers and a weakly bound molecule's free gliding are left out, so the spread isn't the whole error. These are single steps on an ideal face, and not rates of growth.", "celsius": [400, 500, 600], "pressures_Pa": {"precursor": 10}}, "surfaces": {"bare Si": {"is": "bare Si(100), with buckled dimers (p(2×2))", "note": "The p(2×2) buckling stands in for the real face's closely related c(4×2).", "slab's_band_edges_from_the_vacuum_eV": {"r²SCAN+rVV10": {"highest_filled": -5.35, "lowest_empty": -4.9}, "HSE06-D3(BJ)": {"highest_filled": -5.51, "lowest_empty": -4.7}}}, "Si₃N₄": {"is": "amorphous Si₃N₄ with 4.3 NH₂ and 4.3 NH per nm²", "note": "This is one patch of 1.2 nm² of one glass, whose sites differ from each other and from other patches'. Its top has tetrahedra that share an edge, which may be unusually reactive.", "slab's_band_edges_from_the_vacuum_eV": {"r²SCAN+rVV10": {"highest_filled": -4.53, "lowest_empty": -0.76}, "HSE06-D3(BJ)": {"highest_filled": -5.15, "lowest_empty": -0.75}}}}, "precursor_on_the_clean_surfaces": {"Si₃N₄": {"cell": "1.16 nm², 105 atoms before the gas, 1×1 k-points and 510 eV", "whole_molecule": {"held_by": "no bond or hydrogen bond, going by distances", "shortest_distances_Å": {"its Si to the face's N": 3.05}, "bader_charge_of_the_bound_molecule_e": -0.02, "binding_energy_eV": {"r²SCAN+rVV10": -0.4, "rev-vdW-DF2": -0.36, "optB88-vdW": -0.48, "HSE06-D3(BJ)": -0.52, "ωB97M-V": -0.47, "spread": "0.16 eV (40%)"}, "vibrations": "calculated", "desorption": {"log10_rate_constant_per_second": {"r²SCAN+rVV10": ["at once", "at once", "at once"], "rev-vdW-DF2": ["at once", "at once", "at once"], "optB88-vdW": [13.0, "at once", "at once"], "HSE06-D3(BJ)": [12.7, 13.1, "at once"], "ωB97M-V": [13.1, "at once", "at once"]}}}, "fastest_reaction_by_r²SCAN+rVV10_at_500_C": {"equation": "N–H* + SiH₃Me → N–SiH₂Me* + H₂", "sort": "exchange of its H with the face's N–H", "lengths_at_its_top_Å": {"N–H, parting": 1.02, "Si–H, parting": 1.59, "H–H, forming": 2.48, "Si–N, forming": 1.89}, "barrier_eV": {"r²SCAN+rVV10": 1.42, "rev-vdW-DF2": 1.4, "optB88-vdW": 1.5, "HSE06-D3(BJ)": 1.42, "ωB97M-V": 1.66, "spread": "0.26 eV (18%)"}, "top_eV": {"r²SCAN+rVV10": 1.02, "rev-vdW-DF2": 1.04, "optB88-vdW": 1.01, "HSE06-D3(BJ)": 0.9, "ωB97M-V": 1.19, "spread": "0.29 eV (28%)"}, "reaction_energy_with_the_by_product_in_the_gas_eV": {"r²SCAN+rVV10": -0.73, "rev-vdW-DF2": -0.7, "optB88-vdW": -0.82, "HSE06-D3(BJ)": -0.8, "ωB97M-V": -0.77, "spread": "0.12 eV (16%)"}, "desorption_barrier_of_the_by_product_eV": {"r²SCAN+rVV10": 0.08, "rev-vdW-DF2": 0.09, "optB88-vdW": 0.11, "HSE06-D3(BJ)": 0.11, "ωB97M-V": 0.1, "spread": "0.03 eV"}, "vibrations": "calculated", "log10_prefactor_per_second_at_500_C": 10.5}, "log10_rate_of_the_fastest_reaction_per_site_per_second": {"r²SCAN+rVV10": [-8.2, -7.2, -6.4], "rev-vdW-DF2": [-8.3, -7.3, -6.6], "optB88-vdW": [-8.1, -7.2, -6.4], "HSE06-D3(BJ)": [-7.3, -6.4, -5.8], "ωB97M-V": [-9.5, -8.3, -7.4], "spread": [2.2, 1.9, 1.6]}}}, "comparison": {"about": "These are calculated steps on ideal slabs, and no forecast of whether or where a film grows, even where the methods agree. A rule that we built on such steps called 22 of 50 published cases of selective deposition rightly (44%), where always saying “no selectivity” gets 25. What follows comes from the same states as the rates above. The precursor's uptake is how often an empty site gains it for at least a second. Where the bound molecule stays that long, every collision is assumed to count, less any that a calculated saddle before that state turns back. Otherwise it's the collisions times the chance of its likeliest reaction that leaves its central atom there. It has a range where a product can fall back or carry that atom off, or where the whole molecule, if it ignored its neighbours, would fill most sites but leaves within a second, as the further step that uses that state up takes a second or no time. Where r²SCAN+rVV10 has a by-product leave within that second, its calculated exit is the further step, and gives no range.", "log10_of_the_precursor's_uptake_on_bare Si_over_that_on_Si₃N₄": {"r²SCAN+rVV10": [11.1, 9.8, "7.9 to 9.0"], "rev-vdW-DF2": [10.4, 8.9, "6.8 to 8.4"], "optB88-vdW": [10.2, 9.0, "7.1 to 8.3"], "HSE06-D3(BJ)": [10.8, 9.5, "7.7 to 8.8"], "spread": [0.9, 0.9, 1.1]}, "at_500_C": "By r²SCAN+rVV10, on bare Si the precursor is taken up by reacting (SiH₃Me → SiH₂Me* + H*), at about 10^3 s⁻¹. On bare Si a reaction whose path wasn't found could be faster. On Si₃N₄ the precursor is taken up by reacting (N–H* + SiH₃Me → N–SiH₂Me* + H₂), at about 10^-7 s⁻¹. Its calculated uptake is at least tenfold faster on bare Si by all 4 methods."}, "run_times": {"about": "Measured hours of all the calculations that this pair draws on, most of which other records share. A card is a GPU.", "programs": ["dft", "dft", "PET-MAD-S 1.6.0", "simple-dftd3 1.7"], "r²SCAN+rVV10": {"core_hours": 84.89}, "rev-vdW-DF2": {"core_hours": 5.62}, "optB88-vdW": {"core_hours": 4.76}, "HSE06-D3(BJ)": {"core_hours": 13.71}, "ωB97M-V": {"core_hours": 19.32, "card_hours": 0.01}, "searches, and other runs": {"core_hours": 49.58, "card_hours": 0.06}}}